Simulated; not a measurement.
{"formula": "Ba4Mn3ThO12", "space_group": "R-3m", "property": "band gap", "method": {"name": "HSE06, without phonons or spin–orbit coupling, but for the values that name the coupling", "program": "dft", "known_error": "In our tests on 44 magnetic insulators of 3d metals, HSE06 missed the measured gap, mostly an edge of absorption, by 0.7 eV on average, and was usually too wide."}, "notes": ["Whether the gap is direct is judged in the zone of the magnetic cell, which is twice as large as the crystal's primitive cell and folds its bands.", "Excitations within a partly filled d shell can absorb light far below this gap.", "That is with the moments along c, and is only an estimate, since a magnet's band edges may be other states in the two methods.", "The remaining notes are on the crystal's structure and ground state.", "r²SCAN+U can choose the wrong magnetic order, or give one to a crystal that really has none."], "values": {"band_gap_eV": 4.08, "gap_type": "direct", "least_direct_gap_eV": 4.08, "band_gap_with_spin_orbit_eV": 4.07, "sizes_of_the_largest_moments_within_atomic_spheres_μB": {"Mn": 2.59}}, "structure": {"cell": {"a": 5.834, "c": 29.235}, "sites": [["Ba", "6c", 0, 0, 0.2228], ["Ba", "6c", 0, 0, 0.3681], ["Mn", "3a", 0, 0, 0], ["Mn", "6c", 0, 0, 0.0857], ["Th", "3b", 0, 0, 0.5], ["O", "18h", 0.1462, 0.8538, 0.9589], ["O", "18h", 0.155, 0.845, 0.1199]], "relaxed_in": "r²SCAN+U (U = 1.7 eV on Mn)", "starting_structure": "a guess, made by putting other elements into another crystal's structure, and relaxing or resizing it with learned potentials"}, "ground_state": {"method": "r²SCAN+U", "program": "dft", "energy_above_hull_meV_per_atom": 10, "band_gap_eV": 2.94, "band_gap_with_spin_orbit_eV": 2.92, "magnetic_order": "antiferromagnetic"}, "notes_on_the_results": {"notes": ["The gap with spin–orbit coupling is HSE06's, less the 0.01 eV that the coupling takes from the gap in r²SCAN+U on this structure."]}, "run_times": {"this_property": ["HSE06 single point with band energies (40 atoms, 12 k-points, bands at 3 k-points, spin-polarised): 46 s on 32 vCPUs (AMD EPYC)."]}}